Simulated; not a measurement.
{"formula": "Cu2Ag5Au4", "space_group": "P2/m", "property": "optical response and colour of a metal", "method": {"name": "r²SCAN", "program": "dft", "known_error": "In our tests on 21 metals, its reflectance near 633 nm missed the measured one by 4 percentage points in the median, but by 19 to 28 in copper, TiN and AuAl₂, and in an earlier test by 38 in VN."}, "notes": ["The spectrum is that of independent particles, without local fields or spin–orbit coupling. The free electrons' damping isn't calculated, but taken as 0.1 eV. The transitions between bands are smeared by 0.1 eV, and their lifetimes, which would smooth peaks and dips, are left out.", "A reflectance is a flat surface's at normal incidence, and the colour is that of its mirror reflection in daylight. They and ε are means over polarisations. The film is free-standing and has that mean ε, and the sunlight is AM1.5G. The sphere is far smaller than the wavelength, and a value for a range is a mean over photon energy.", "r²SCAN puts the filled d bands of Ag and Au too high, so any transitions from them begin too low, in a true metal by some tenths of an eV.", "The lowest plasmon is taken as the first energy at which ε₁ rises through zero with an ε₂ under 2, or under 5 if that zero is sharp."], "values": {"unscreened_plasma_energy_of_free_electrons_eV": 6.74, "least_unscreened_plasma_energy_over_polarisations_eV": 6.01, "polarisation_of_plasmon_and_onset": "in the direction in which the crystal conducts best", "lowest_plasmon_eV": null, "interband_onset_eV": null, "reflectance_percent": {"450 nm": 58, "550 nm": 67, "633 nm": 78, "650 nm": 80}, "permittivity_at_633_nm": {"ε1": -13, "ε2": 7.7}, "interband_ε2": {"0.5 eV": 60, "0.75 eV": 36, "1 eV": 25, "1.25 eV": 18, "1.5 eV": 12, "2 eV": 7.1, "3 eV": 5.9, "5 eV": 3.9}, "plasmonic_quality_−ε1/ε2_at_633_nm": 1.7, "colour_CIELAB": {"L*": 86, "a*": 3, "b*": 9, "C*": 10}, "sunlight_absorbed_by_an_opaque_piece_percent": 23, "daylight_through_a_10_nm_film_percent": 41, "width_of_hyperbolic_range_eV": 0.0, "absorption_of_a_small_sphere_in_water_um2_per_um3": {"400 to 700 nm": 30, "700 to 1350 nm": 2.4}, "mean_interband_ε2_from_800_to_2500_nm": 27}, "structure": {"cell": {"a": 7.252, "b": 2.86, "c": 8.9, "beta": 94.52}, "sites": [["Cu", "2m", 0.4274, 0, 0.369], ["Ag", "1a", 0, 0, 0], ["Ag", "2m", 0.0482, 0, 0.3253], ["Ag", "2m", 0.3357, 0, 0.8559], ["Au", "2n", 0.2613, 0.5, 0.5738], ["Au", "2n", 0.3058, 0.5, 0.1348]], "relaxed_in": "r²SCAN", "starting_structure": "a calculated one from the Alexandria database"}, "ground_state": {"method": "r²SCAN", "program": "dft", "energy_above_hull_meV_per_atom": 37, "magnetic_order": "none"}, "notes_on_the_results": {"notes": ["The free electrons' plasma energy is 6.74 eV (7.8 along b, 6.3 along c and 6.0 perpendicular to the bc plane). The plasmon is given for light polarised in the direction in which the crystal conducts best. That polarisation's ε₁ first rises through zero at 6.06 eV, but with an ε₂ of 3.2 that is too damped to count as a plasmon. With such a loss a zero counts only if its width is under a fifth of its energy, and this one's width is 5.61 eV. That polarisation has no plasmon up to 22 eV.", "For light polarised in the direction in which the crystal conducts best, the ε₂ of the transitions between bands is already over 1 at 0.3 eV, the lowest energy that is looked at, so no onset is given.", "At 633 nm, by axis, ε is −14 + 8.7i at 37° from c, −13 + 4.6i along b and −12 + 9.8i at 32° from a. Depending on the polarisation, the reflectance runs from 72 to 84%, a contrast of 12 points.", "The absorption of a small sphere of it in water has no strong, clear peak between 0.5 and 5 eV, but rises to 95 μm² per μm³ by 5 eV. The sphere's plasmon needs ε₁ near −3.5 and a small ε₂.", "From 5.68 eV to 6.06 eV, ε₁ is negative for one polarisation and positive for another. But to count as hyperbolic it has to be larger in size than ε₂ in both, and no such range is 0.05 eV wide. Within that stretch it comes nearest at 5.88 eV, where ε is −0.19 + 3.3i along b and 0.19 + 3.2i at 30° from c."]}, "run_times": {"this_property": ["r²SCAN single point with independent-particle optics (11 atoms, 320 k-points, 160-point k-mesh for the optics, 163 bands, k·p interpolation between the k-points): 2.0 min on 16 vCPUs (Intel Xeon)."]}}